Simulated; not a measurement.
{"formula": "MnMoO4", "space_group": "P2/c", "property": "surface energy and band edges", "of": {"face": "(0 0 1)", "termination": "O, with O at 0.77 Å beneath it as cut"}, "method": {"name": "r²SCAN+U (U = 1.7 eV on Mn and 2.7 eV on Mo) on a slab, with HSE06 for the band edges that are marked so", "program": "dft", "known_error": "Magnets with a gap are untested, and on ten faces of other crystals ionisation energies were on average 0.8 eV too low in r²SCAN and 0.4 eV off in HSE06, and up to 1.7 and 1.1 too low. No slab in those tests had a U."}, "notes": ["The slab was started in the crystal's magnetic order, and no other was tried at the face.", "The moments are sizes, for each element's outermost atoms, however deep those lie. Each is within a sphere whose radius is about 0.4 of its atom's shortest bond, so a change in that bond at the face changes the value by that alone.", "The cut isn't flat, but goes round some atoms.", "The cut breaks 14.4 Mn–O (2.08 to 2.13 Å) and 7.2 Mo–O (2.18 Å) bonds per nm², for the two new faces together.", "With a U, the d or f electrons at a face may have several states, and no other was sought.", "The slab is bare and stoichiometric. A learned potential (PET-OMat) chose its cut and starting positions, from which r²SCAN+U relaxed it, with its middle held. A reconstruction may have been missed.", "The remaining notes are on the crystal's structure and ground state.", "In our tests on oxides of divalent Mn or Ni, the gap in r²SCAN with a U was mostly too narrow, by up to 1.8 eV.", "r²SCAN+U can choose the wrong magnetic order, or give one to a crystal that really has none."], "values": {"surface_energy_J_per_m2": 0.85, "ionisation_energy_eV": 7.0, "electron_affinity_eV": 5.21, "ionisation_energy_hse06_eV": 7.58, "electron_affinity_hse06_eV": 5.05, "gap_at_face_eV": 1.8, "tensile_surface_stress_averaged_over_directions_N_per_m": -0.3, "outer_atoms_move_out_from_slab_middle_A": {"O": -0.22}, "moment_within_spheres_of_topmost_atoms_μB": {"Mn": 4.03}, "their_moment_within_spheres_in_the_crystal_μB": {"Mn": 4.11}}, "structure": {"cell": {"a": 4.803, "b": 5.765, "c": 4.958, "beta": 90.62}, "sites": [["Mn", "2e", 0, 0.1867, 0.25], ["Mo", "2f", 0.5, 0.6864, 0.25], ["O", "4g", 0.248, 0.1242, 0.6015], ["O", "4g", 0.2874, 0.3966, 0.0542]], "relaxed_in": "r²SCAN+U (U = 1.7 eV on Mn and 2.7 eV on Mo)", "starting_structure": "a calculated one from the Materials Project", "slab": {"atoms": 120, "thickness_A": 24.8, "surface_cell": {"a": 5.76, "b": 9.61, "gamma": 90.0}}}, "ground_state": {"method": "r²SCAN+U", "program": "dft", "energy_above_hull_meV_per_atom": 0, "magnetic_order": "antiferromagnetic"}, "notes_on_the_results": {"notes": ["Another cut of this face gives 0.83 J/m²."]}, "run_times": {"this_property": ["The learned potential PET-OMat, first guess at the structure, which DFT may not use (24 atoms): 8 s on 4 vCPUs (Intel Xeon).", "The learned potential PET-OMat, screening and relaxations of candidate slabs, 4 runs: from 83 s (at most 96 atoms, 1 face) to 6.2 min (at most 200 atoms, 4 faces) on 16 vCPUs (Intel Xeon), summing to 14 min.", "r²SCAN+U relaxation in a fixed cell (48 atoms, 8 k-points, spin-polarised, cell with vacuum, 5 steps): 3.0 min on 4 vCPUs (Intel Xeon Platinum 8488C).", "r²SCAN+U relaxation in a fixed cell, 7 runs (spin-polarised, cell with vacuum): from 56 s (72 atoms, 6 k-points, 8 steps) to 7.2 min (120 atoms, 6 k-points, 21 steps) on 16 vCPUs, summing to 22 min.", "r²SCAN+U single point, 10 runs (spin-polarised, cell with vacuum): from 21 s (48 atoms, 6 k-points) to 3.8 min (120 atoms, 10 k-points) on 16 vCPUs (AMD EPYC), summing to 11 min.", "r²SCAN+U single point, 3 runs (24 atoms, spin-polarised): from 20 s (60 k-points) to 79 s (70 k-points) on 4 vCPUs, summing to 2.8 min.", "r²SCAN+U single point, 2 runs (72 atoms, spin-polarised, cell with vacuum): 4 s (12 k-points) and 6 s (10 k-points) on one H100 GPU.", "r²SCAN+U single point with band energies, 4 runs (bands at 22 k-points, spin-polarised, cell with vacuum): from 94 s (72 atoms, 15 k-points) to 9.3 min (120 atoms, 10 k-points) on 16 vCPUs (AMD EPYC), summing to 21 min.", "r²SCAN+U single point with band energies (24 atoms, 30 k-points, bands at 1 k-point, spin-polarised): 23 s on 4 vCPUs (AMD EPYC).", "HSE06 single point with band energies (24 atoms, 30 k-points, bands at 3 k-points, spin-polarised): 2.1 min on 16 vCPUs (AMD EPYC).", "HSE06 single point, 2 runs (spin-polarised, cell with vacuum): 41 min (48 atoms, 6 k-points) and 49 min (72 atoms, 3 k-points) on 16 vCPUs (AMD EPYC).", "HSE06 single point (72 atoms, 6 k-points, spin-polarised, cell with vacuum): 63 min on 32 vCPUs (AMD EPYC).", "HSE06 single point, unfinished (72 atoms, 6 k-points, spin-polarised, cell with vacuum): 5.0 h on 16 vCPUs (AMD EPYC).", "Together these used 157 vCPU-hours and 10 s of an H100.", "These runs were for 4 cuts of its faces together."]}}